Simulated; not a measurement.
{"series": "Selective deposition: Ru(EtCp)₂ [bis(ethylcyclopentadienyl)ruthenium], after each inhibitor, on two surfaces. The first is bare Ru(0001), and the second is AlN(0001), with NH₂ on three in four of the top Al atoms and NH₃ on the rest", "what_changes": "the inhibitor", "about": "These values are gathered from the members' own records, and the series may have further members that aren't given here. A pair of members is compared in the methods that have both. The methods disagree on it if two put it in opposite orders, each by more than any stated margin, and it's otherwise too close to tell if one is within that margin. Signs are counted likewise. A percentage is null where the mean size is within the margin. Agreement between methods doesn't show that they're right.", "quantities": [{"quantity": "the inhibitor's binding energy on the first clean surface less that on the second, in eV, which is negative where the first binds it more strongly", "methods_and_checks": ["Plane-wave PAW DFT, on periodic slabs. Learned potentials quenched any glass and proposed the poses and paths, and r²SCAN+rVV10 refined the lowest, so it gives the structures, bond lengths and charges. The other functionals' energies are single points on those structures, with hybrids only where the slab has a gap. A lower pose or path may exist, and only a few sorts of first reaction were searched. This method's transition states missed our check against measurements: r²SCAN+rVV10 put 18 of 19, mostly of small molecules on silicon and metals, lower against the gas than experiments do, and was off by 0.38 eV on average (76% of their mean size, or 3.7 decades in a rate at 250 °C), and rev-vdW-DF2 by 0.30 eV (59%). A second check judged r²SCAN+rVV10's mean errors by pass marks that we fixed beforehand. Its measurements are mostly of small molecules, and its desorptions mostly of weakly bound ones, near 200 K. The 55 free-energy barriers to desorption from metals were 22% off, mostly too high, which passes, but is no better than guessing one value for all (rev-vdW-DF2 was 30% off, mostly too low, and misses). Without Au and Ag r²SCAN+rVV10's error is 32%, which would miss. The 31 on bare oxides and graphite were 18% off, which passes (rev-vdW-DF2 was 29% off, and misses). The 20 prefactors of desorption were 1.5 decades off, mostly too high, which only just passes, but is no better than guessing one value for all. The 16 free-energy barriers to a first reaction on metals were 26% off, mostly too low, which misses (rev-vdW-DF2 was 26% off, mostly too low, and misses). The 14 free-energy barriers to a layer's decomposition on metals were 51% off, mostly too high, which misses, and is no better than guessing one value for all (rev-vdW-DF2 was 50% off, and misses). The worst was four times too high, in a perfect layer that left its fragments no free site, and 3 more layers gave no value. The 10 chances that a precursor reacts at a collision were 4.2 decades off, too high in 8, which misses, and is no better than guessing one value for all (rev-vdW-DF2 was 4.0 decades off, too high in 8, and misses). About half of those references are our estimates from the dose that saturates a face, whereas the calculation is for its best site. The 12 chances that H₂ or CH₄ reacts at a collision with a metal were 1.6 decades off, too high in 12, which passes (rev-vdW-DF2 was 1.0 decades off, too high in 10, and passes). The 43 full layers' densities were 27% off, which misses. On metals the outcome was right for 42 of 43 molecules that react on heating, and 18 of 27 that leave whole, which misses. Another 5 of its slowest cases hadn't ended. No rate was checked for a precursor of Mo, Ru or Hf, on a native oxide, or for any precursor on a layer. These are calculated steps on ideal slabs, and no forecast of whether or where a film grows, even where the methods agree. A rule that we built on such steps called 22 of 50 published cases of selective deposition rightly (44%), where always saying “no selectivity” gets 25."], "members": [{"member": "BuSH [butanethiol]", "r²SCAN+rVV10": -1.54, "rev-vdW-DF2": -1.29, "optB88-vdW": -1.06}, {"member": "EtOH [ethanol]", "r²SCAN+rVV10": -0.53, "rev-vdW-DF2": -0.4, "optB88-vdW": -0.34}, {"member": "Si(nPr)(OMe)₃ [trimethoxy(propyl)silane]", "r²SCAN+rVV10": -1.04, "rev-vdW-DF2": -0.71, "optB88-vdW": -0.58}, {"member": "SiMe₂(NMe₂)₂ [bis(dimethylamino)dimethylsilane]", "r²SCAN+rVV10": -1.46, "rev-vdW-DF2": -1.11, "optB88-vdW": -0.9}, {"member": "SiMe₃(NMe₂) [(dimethylamino)trimethylsilane]", "r²SCAN+rVV10": -0.83, "rev-vdW-DF2": -0.55, "optB88-vdW": -0.39}, {"member": "aniline", "r²SCAN+rVV10": -2.82, "rev-vdW-DF2": -2.46, "optB88-vdW": -2.0}, {"member": "butanal", "note": "Its binding on AlN has these doubts. The search for poses also met a reacted state (butanal → C₄H₈O(NH₂)*, with what it took from the face in brackets) at about -0.8 eV in r²SCAN+rVV10, below the bound molecule and every product on the surface that is given. No path to it is given, so the molecule may be held more firmly than these values and rates suggest.", "r²SCAN+rVV10": -1.16, "rev-vdW-DF2": -0.92, "optB88-vdW": -0.7}, {"member": "hexyne [3-hexyne]", "r²SCAN+rVV10": -3.03, "rev-vdW-DF2": -2.73, "optB88-vdW": -2.38}, {"member": "pyridine", "r²SCAN+rVV10": -2.26, "rev-vdW-DF2": -1.94, "optB88-vdW": -1.54}]}]}